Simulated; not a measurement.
{"what": "The passage of one Ir atom through graphene with a divacancy whose 4 rim atoms are replaced by N.", "series": ["Metals through graphene with a divacancy whose 4 rim atoms are replaced by N (the metal changes)", "Ir through openings in graphene (the opening changes)"], "method": "Plane-wave PAW DFT in our DFT code, with a smooth cutoff about 570 eV, Gaussian smearing of 0.05 eV, a dipole correction and a search for lower electronic states at each minimum and top. Structures, and every value that names no other method, are from r²SCAN+rVV10 on a shifted 2×2 k-mesh, at its own lattice constant. The values of HSE06+rVV10, rev-vdW-DF2, RPBE are single points at those structures, and not their own minima or saddles. HSE06's rVV10 has our DFT code's own fitted damping. RPBE has no dispersion. Each value under energies includes the change that r²SCAN+rVV10 gave on a shifted 4×4 k-mesh. The periodic cell is neutral, with one guest, and the sheet free-standing, with no substrate, metal film or field. Energies are static, with no zero-point or thermal terms, and with collinear spin and no spin–orbit coupling.", "search": "The learned potential PET-MAD-S 1.6 proposed the structures: it dropped the atom on up to ten spots of each face (or of one, where they're alike) and put it at 16 random places in the sheet, all within 2.5 Å of the defect's middle. The minima and tops given here were then relaxed in r²SCAN+rVV10, with every atom free and the cell fixed, the tops by a climbing elastic band. The atom was also dropped into the widest channel in r²SCAN+rVV10 itself. The path is the lowest over all those hops, which may be joined through copies by symmetry. Hops that looked far lower than the highest weren't climbed. No path was tried on which the atom stays behind in place of one of the sheet's, so a lower route may exist.", "lab_check": "The barriers are unchecked, as we found no measured one for a metal's passage through a known opening. Against related measurements, mostly on supported sheets or bulk crystals, r²SCAN+rVV10 missed two of our marks. Taking a top under the free atom's energy plus 0.3 eV as passable, it gave 4 of 5 reported outcomes (3 of them inferred with DFT's help), but not the only one that was blocked, Au at bilayer silica. For K on graphene it gave a binding 46% (0.46 eV) stronger, and a height just over 7% lower, than those on graphite, against marks of 25% and 7%. It met our marks on 6 bond lengths in graphene's holes (1.2% off on average; 4 are EXAFS fits of N-doped carbon powders) and on adatoms' sites and magnetism (5 of 6 right, but not Co's site).", "known_errors": "The search can miss a lower path or minimum. A second one, with other random starts and twice the effort, moved 5 of 58 random cases' barriers by over 0.1 eV: one down by 0.4 eV (53%), and four up by 8 to 14%. Another learned potential led DFT to a barrier over 0.1 eV lower in 2 of 27 (by 4 to 5%), and to such a deeper minimum in 1 of 28 (by 7% of its binding). Cells about twice as large moved 10 barriers by 0.05 eV on average (1.5% of their mean, but 45% of the smallest), and their binding energies by up to 7%, though the cases that depend most on the k-mesh weren't among them. In 4 cases VASP, on the same structures, differed by up to 0.02 eV in the barrier (at most 8%) and up to 0.13 eV in the binding energy (29% of that one).", "definitions": "A minimum counts if the guest has pulled none of the sheet's atoms from its place and lies within 3.3 Å of the defect's axis, or else only where no other was found. A landing is the lowest such one that an atom dropped from that side relaxed into, which can lie within the sheet, or at which the proposed paths stopped at over 0.5 Å from the middle on that side, if the way from there has the same top. A barrier is the path's top over that landing, so it leaves out the energy to get away again afterwards. The binding energy is the free atom's and the empty sheet's, less that of the deepest minimum that counts, which needn't lie on the path. A height is over the sheet's middle plane, as that lies about the atom. The solid metal is fcc Ir.", "empty_sheet": {"cell": "C66N4", "unstrained_lattice_constant_A": 2.455, "faces_are_alike": true, "widest_straight_channel_radius_to_the_nuclei_A": 1.92, "buckling_A": 0.3, "cell_moment_muB": {"r²SCAN+rVV10": 0.0, "HSE06+rVV10": 0.0, "rev-vdW-DF2": 0.0, "RPBE": 0.0}, "work_function_of_the_upper_face_eV": 4.51, "about": "This is the lowest form that was found from starts near the plain cut. One whose atoms have hopped to other sites could be lower.", "largest_move_as_the_opening_relaxed_A": 0.17}, "free_atom_moment_muB": {"r²SCAN+rVV10": 3.0, "HSE06+rVV10": 3.0, "rev-vdW-DF2": 3.0, "RPBE": 3.0}, "outcome": "From above the atom relaxes as far as it does from below, so no barrier was found on the way in. What holds it back is the depth of its minimum. In r²SCAN+rVV10 the opening holds the atom 7.4 eV more tightly than the perfect sheet does, so getting away costs more than passing.", "energies": {"barrier_from_above_eV": {"r²SCAN+rVV10": 0.0}, "binding_energy_eV": {"r²SCAN+rVV10": 8.57, "HSE06+rVV10": 8.49, "rev-vdW-DF2": 8.7, "RPBE": 7.15}, "deepest_minimum_over_the_solid_metal_eV": {"r²SCAN+rVV10": -0.99}, "deepest_minimum_over_an_adatom_on_the_perfect_sheet_eV": {"r²SCAN+rVV10": -7.38, "HSE06+rVV10": -7.32, "rev-vdW-DF2": -7.19, "RPBE": -6.5}}, "agreement": {"binding_energy": "The 4 functionals span 1.55 eV (18% of r²SCAN+rVV10's value), and agree on the sign."}, "landing_from_above": {"height_A": -0.01, "nearest_neighbours_A": {"N": [1.94, 1.94, 1.94, 1.94]}, "guest_hirshfeld_moment_muB": 0.57, "guest_bader_charge_e": 0.97, "largest_move_of_a_sheet_atom_A": 0.15, "cell_moment_muB": {"r²SCAN+rVV10": 1.0, "HSE06+rVV10": 1.0, "rev-vdW-DF2": 0.0, "RPBE": 0.0}, "about_the_moments": "On the finer k-mesh r²SCAN+rVV10 gives the cell 0.76 μB, so these moments, and the splitting of any levels, come partly from the coarser one.", "work_function_of_the_upper_face_eV": 4.31}, "structures": {"about": "Cartesian positions in Å, from r²SCAN+rVV10, of the guest and of 24 of the sheet's atoms about its way.", "cell": [[14.728, 0.0, 0.0], [-7.364, 12.755, 0.0], [0.0, 0.0, 14.0]], "empty": ["C -1.75 2.47 -0.07", "N -0.57 1.83 -0.15", "C -1.82 3.90 -0.04", "C 1.82 -3.90 0.04", "N 0.57 -1.83 0.15", "C 1.75 -2.47 0.06", "N 1.87 0.43 -0.15", "C 3.02 -0.27 -0.07", "C 0.58 2.49 -0.12", "C 1.87 1.75 -0.12", "C -0.60 4.62 -0.04", "C 0.62 3.91 -0.06", "C 2.99 -1.72 0.00", "C 4.29 0.38 -0.04", "C 3.08 2.50 -0.06", "C -4.29 -0.38 0.04", "C -3.08 -2.50 0.06", "C -3.02 0.27 0.06", "N -1.87 -0.43 0.15", "C -2.99 1.72 0.00", "C -0.62 -3.91 0.06", "C 0.60 -4.62 0.04", "C -1.87 -1.75 0.12", "C -0.58 -2.49 0.12"], "landing_from_above": ["Ir 0.00 0.00 -0.02", "C -1.74 2.47 -0.03", "N -0.51 1.87 -0.05", "C -1.80 3.90 -0.03", "C 1.80 -3.90 0.03", "N 0.51 -1.87 0.02", "C 1.74 -2.47 0.01", "N 1.87 0.50 -0.05", "C 3.01 -0.27 -0.03", "C 0.67 2.58 -0.06", "C 1.90 1.87 -0.06", "C -0.60 4.64 -0.04", "C 0.65 3.96 -0.06", "C 2.96 -1.71 -0.01", "C 4.28 0.39 -0.03", "C 3.11 2.54 -0.06", "C -4.28 -0.39 0.02", "C -3.11 -2.54 0.06", "C -3.01 0.27 0.01", "N -1.87 -0.50 0.02", "C -2.96 1.71 -0.01", "C -0.65 -3.96 0.06", "C 0.60 -4.64 0.04", "C -1.90 -1.87 0.05", "C -0.67 -2.58 0.05"]}, "run_times": ["relaxation with r²SCAN+rVV10 in our DFT code (2 atoms): 4 s on 8 vCPUs (AMD EPYC).", "starting structures, relaxed by the learned potential PET-MAD-S 1.6 (70 atoms): 80 s on 4 vCPUs (AMD EPYC).", "r²SCAN+rVV10 relaxations in our DFT code, with searches for lower electronic states, 8 runs (70 to 71 atoms): 123 to 375 s each on 16 vCPUs (AMD EPYC).", "a search for resting places and paths, by the learned potential PET-MAD-S 1.6 (71 atoms): 93 s on 8 vCPUs (Intel Xeon).", "single points in our DFT code, with searches for lower electronic states, by r²SCAN+rVV10, rev-vdW-DF2, RPBE, 3 runs (1 to 71 atoms): 139 to 693 s each on 16 vCPUs (AMD EPYC).", "HSE06+rVV10 single point in our DFT code, started from r²SCAN+rVV10's, with searches for lower electronic states, 3 runs (1 to 71 atoms): 30 to 32 s each on one H200.", "r²SCAN+rVV10 relaxation of the solid metal in our DFT code (1 atoms): 9 s on 8 vCPUs (AMD EPYC)."]}